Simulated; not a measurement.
{"formula": "Ca3Al2Sn3", "space_group": "Pnma", "property": "relaxed structure and formation energy", "method": {"name": "r²SCAN", "program": "dft", "known_error": "On alloys and other crystals with few anions or none in our tests, it missed measured formation enthalpies by 0.05 eV per atom and volumes by 1.5% on average. Its competing phases and elements may have used any of our builds. Put on one zero, their energies agreed within 0.13 meV per atom in nine of ten, but about one magnetic run in fifty ended in another state."}, "notes": ["A learned potential took the relaxation's first steps, and DFT finished it. No distortion of lower symmetry was looked for, except any that an order of spins or orbitals brings, so the crystal may be unstable against one.", "The values with spin–orbit coupling rest on a further run, with no atom moved. All the others leave it out.", "The hull is built from a list of measured and predicted phases of these elements, in the same method. Most of those were relaxed by a learned potential and then loosely by DFT, which in a few left the potential's cell as it was.", "The states at the Fermi level are averaged over about 0.1 eV.", "A label such as Ca1 counts that element's sites, in the structure's order.", "The formation energy is relative to fcc Ca, fcc Al and grey Sn.", "Our list of phases has no other structure of this formula, so none was compared.", "r²SCAN puts grey tin, the reference for Sn, about 0.1 eV per atom too far below white tin, the metal (against the real difference in Mehl et al., arXiv:2010.07168). So a metal's formation energy can be about 0.1 eV too high for each Sn atom, as our fit to measured intermetallics also finds, with a wide scatter. That changes its energy above the hull only where elemental Sn is a competing phase."], "values": {"formation_energy_eV_per_atom": -0.566, "energy_above_hull_meV_per_atom": 0, "cohesive_energy_eV_per_atom": 3.47, "band_gap_eV": 0.0, "states_at_fermi_level_per_eV_per_atom": 0.06, "unenhanced_sommerfeld_coefficient_mJ_per_K2_per_mol_of_atoms": 0.13, "density_g_per_cm3": 4.09, "volume_Å3_per_atom": 26.88, "magnetic_order": "none", "formation_energy_with_spin_orbit_eV_per_atom": -0.567, "band_gap_with_spin_orbit_eV": 0.0, "states_at_fermi_level_with_spin_orbit_per_eV_per_atom": 0.06, "dimensions_of_bonding": 3, "is_polar": false, "nearest_neighbours_Å": {"Al–Sn": 2.74, "Ca–Sn": 3.16, "Ca–Al": 3.18}, "neighbours": {"Ca1": "5 Al (2 at 3.18, 2 at 3.44 and 1 at 3.49 Å), 6 Sn at 3.25 to 3.61 Å and 4 Ca (1 at 3.86 and 3 at 4.02 Å)", "Ca2": "6 Sn at 3.16 to 3.40 Å, 3 Al (1 at 3.32 and 2 at 3.54 Å) and 1 Ca at 3.86 Å", "Ca3": "5 Sn (2 at 3.17, 2 at 3.24 and 1 at 3.55 Å), 3 Al (2 at 3.46 and 1 at 3.65 Å) and 3 Ca (2 at 3.95 and 1 at 4.02 Å) [1 more Sn at 4.07 Å]", "Al1": "4 Sn (3 at 2.80 and 1 at 2.81 Å) and 6 Ca at 3.32 to 3.49 Å", "Al2": "4 Sn (2 at 2.74, 1 at 2.82 and 1 at 2.86 Å) and 5 Ca (2 at 3.18, 2 at 3.54 and 1 at 3.65 Å)", "Sn1": "3 Al (2 at 2.80 and 1 at 2.82 Å) and 5 Ca (1 at 3.25, 2 at 3.35 and 2 at 3.40 Å) [1 more Ca at 4.07 Å]", "Sn2": "3 Al (2 at 2.74 and 1 at 2.81 Å) and 5 Ca (4 at 3.16 to 3.19 and 1 at 3.61 Å)", "Sn3": "2 Al at 2.80 and 2.86 Å (106° apart) and 7 Ca at 3.24 to 3.55 Å"}, "lowest_mixture_of_other_formulas": [{"formula": "CaSn", "space_group": "Cmcm", "share_of_atoms": 0.75, "formation_energy_eV_per_atom": -0.75, "structure_is_from": "the Materials Project"}, {"formula": "Al", "share_of_atoms": 0.25}], "energy_above_that_mixture_meV_per_atom": -4}, "structure": {"cell": {"a": 11.992, "b": 4.614, "c": 15.549}, "sites": [["Ca", "4c", 0.1068, 0.25, 0.0665], ["Ca", "4c", 0.3742, 0.25, 0.2044], ["Ca", "4c", 0.3958, 0.25, 0.9355], ["Al", "4c", 0.3173, 0.25, 0.4132], ["Al", "4c", 0.3498, 0.25, 0.7032], ["Sn", "4c", 0.071, 0.25, 0.8591], ["Sn", "4c", 0.1376, 0.25, 0.2976], ["Sn", "4c", 0.1917, 0.25, 0.5652]], "relaxed_in": "r²SCAN", "before_relaxation": {"source": "a guess, made by putting other elements into another crystal's structure, and relaxing or resizing it with learned potentials", "space_group": "Pnma", "cell": {"a": 11.965, "b": 4.61, "c": 15.574}, "sites": [["Ca", "4c", 0.1044, 0.25, 0.0673], ["Ca", "4c", 0.3724, 0.25, 0.2071], ["Ca", "4c", 0.3934, 0.25, 0.937], ["Al", "4c", 0.3152, 0.25, 0.4147], ["Al", "4c", 0.3523, 0.25, 0.7053], ["Sn", "4c", 0.0739, 0.25, 0.8608], ["Sn", "4c", 0.1354, 0.25, 0.3], ["Sn", "4c", 0.1934, 0.25, 0.5678]]}}, "notes_on_the_results": {"notes": ["The relaxed crystal is itself among the listed phases, one built by analogy with a form of Ca₃Al₂Ge₃.", "No moments survive from a start with parallel spins.", "It has no gap, as the valence and conduction bands overlap, by at least 0.23 eV.", "With spin–orbit coupling it has no gap, as the valence and conduction bands overlap by at least 0.22 eV. Without it there is none, as they overlap by at least 0.23 eV. The two overlaps come from different k-points, so a change in them needn't all be the coupling's."]}, "run_times": {"relaxation_and_ground_state": ["The learned potential PET-MAD, first guess at the structure, which DFT may not use (32 atoms): 14 s on 4 vCPUs (AMD EPYC).", "r²SCAN single point (32 atoms, 12 k-points, spin-polarised): 2.1 min on 4 vCPUs (Intel Xeon).", "r²SCAN single point, 3 runs (32 atoms): from 13 s (48 k-points, light settings) to 30 s (126 k-points) on 16 vCPUs (AMD EPYC), summing to 65 s.", "r²SCAN relaxation (32 atoms, 48 k-points, 5 steps): 29 s on 16 vCPUs (AMD EPYC).", "r²SCAN single point with band energies, 3 runs (32 atoms, 60 k-points): from 21 s (bands at 22 k-points) to 44 s (bands at 74 k-points) on 16 vCPUs (AMD EPYC), summing to 88 s.", "r²SCAN single point with density of states (32 atoms, 24 k-points, 192-point k-mesh for the density of states): 71 s on 16 vCPUs (Intel Xeon).", "r²SCAN+SOC single point with density of states (32 atoms, 24 k-points, 192-point k-mesh for the density of states): 18 min on 16 vCPUs (AMD EPYC).", "r²SCAN+SOC single point with band energies (32 atoms, 24 k-points, bands at 14 k-points): 44 s on 16 vCPUs (AMD EPYC).", "Together these used 6.3 vCPU-hours."]}}